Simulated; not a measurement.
{"formula": "InCmBr6", "space_group": "C2", "property": "relaxed structure and formation energy", "method": {"name": "r²SCAN+rVV10", "program": "dft", "known_error": "On compounds of Pa to Cm in our tests, with or without rVV10, it missed over 50 measured formation enthalpies by 0.07 to 0.08 eV per atom and 147 volumes by 2.2% on average."}, "notes": ["DFT took every step of the relaxation. No distortion of lower symmetry was looked for, except any that an order of spins or orbitals brings, so the crystal may be unstable against one.", "The values with spin–orbit coupling rest on a further run, with no atom moved and the spins started along c. All the others leave it out. With Pa to Cm we haven't tested the coupling's effect on the formation energy against measurement, and it can differ much between functionals and between programs.", "The hull is built from a list of measured and predicted phases of these elements, in the same method. Most of those were relaxed by a learned potential and then loosely by DFT, which in a few left the potential's cell as it was.", "In our tests the cohesive energies of Th to Cm missed by up to 1 eV per atom.", "The density takes Cm's mass number as 247.", "A label such as Br1 counts that element's sites, in the structure's order.", "Through its 6 Br, In shares edges with 3 Cm. Through its 6 Br, Cm shares edges with 3 In.", "Our list of phases has no other structure of this formula, so none was compared.", "Nearly all the compounds of Cm from which the hull is built are copies of like elements' compounds, so a missing competing phase is likelier than usual.", "Curium has no stable isotope, so this crystal is radioactive.", "The gap of a halide in r²SCAN+rVV10 is typically 25 to 35% too narrow, by our tests.", "With spin–orbit coupling a gap in r²SCAN+rVV10 is usually too narrow, so it needn't be nearer the real one than the gap without.", "r²SCAN+rVV10 can choose the wrong magnetic order, or give one to a crystal that really has none."], "caution": "Some of these results are doubtful; see the notes after them.", "structure": {"cell": {"a": 6.972, "b": 12.083, "c": 6.739, "beta": 109.98}, "sites": [["In", "2a", 0, 0, 0], ["Cm", "2a", 0, 0.668, 0], ["Br", "4c", 0.2359, 0.843, 0.2541], ["Br", "4c", 0.2334, 0.0004, 0.755], ["Br", "4c", 0.2596, 0.6568, 0.7498]], "relaxed_in": "r²SCAN+rVV10", "before_relaxation": {"source": "a guess, made by putting other elements into another crystal's structure, with its cell estimated from like compounds, by learned potentials and a fit to DFT's volumes", "space_group": "C2", "cell": {"a": 7.13, "b": 12.357, "c": 7.213, "beta": 109.81}, "sites": [["In", "2a", 0, 0, 0], ["Cm", "2a", 0, 0.6663, 0], ["Br", "4c", 0.2204, 0.8401, 0.2273], ["Br", "4c", 0.2252, 0.0116, 0.7666], ["Br", "4c", 0.247, 0.6469, 0.7644]]}}, "values": {"formation_energy_eV_per_atom": -1.491, "energy_above_hull_meV_per_atom": 41, "cohesive_energy_eV_per_atom": 3.45, "band_gap_eV": 2.83, "gap_is_direct": true, "least_direct_gap_eV": 2.83, "density_g_per_cm3": 5.24, "volume_Å3_per_atom": 33.35, "magnetic_order": "ferromagnetic", "kind_of_order_is_decided_in_this_method": false, "net_moment_μB_per_formula_unit": 7.0, "formation_energy_with_spin_orbit_eV_per_atom": -1.478, "band_gap_with_spin_orbit_eV": 2.68, "dimensions_of_bonding": 2, "is_polar": true, "nearest_neighbours_Å": {"In–Br": 2.69, "Cm–Br": 2.86}, "neighbours": {"In": "6 Br (2 at 2.69 and 4 at 2.70 Å) [InBr₆ octahedron]", "Cm": "6 Br (4 at 2.86 and 2 at 2.87 Å) [CmBr₆ octahedron, angles 84 to 93°]", "Br1": "1 In at 2.70 Å and 1 Cm at 2.86 Å", "Br2": "1 In at 2.69 Å and 1 Cm at 2.86 Å", "Br3": "1 In at 2.70 Å and 1 Cm at 2.87 Å"}, "lowest_mixture_of_other_formulas": [{"formula": "CmBr3", "space_group": "Cmcm", "share_of_atoms": 0.5, "formation_energy_eV_per_atom": -2.057, "structure_is_by_analogy": true}, {"formula": "InBr3", "space_group": "C2/m", "share_of_atoms": 0.5, "formation_energy_eV_per_atom": -1.007, "structure_is_from": "the Materials Project"}], "energy_above_that_mixture_meV_per_atom": 41}, "notes_on_the_results": {"notes": ["Another state ties with parallel spins, which are shown by convention.", "The lowest orders that were compared lie within 1 meV per magnetic atom of each other, so in this method the crystal would order only below about 10 K, if at all, unless other pairs of spins couple more strongly.", "The strongest bonds, judged by their lengths, form layers, and the shortest contact between those is Br–Br at 3.84 Å.", "The formation energy is relative to fcc In, antiferromagnetic distorted double hcp Cm and solid Br₂.", "The relaxed crystal is itself among the listed phases, one built by analogy with a form of GdInBr₆.", "The magnetic order is undecided, since the lowest states are too close to rank with confidence.", "The gap depends on the order: in r²SCAN+rVV10 and on the same k-points, another state, with opposed spins and no net moment, has a gap that is 0.11 eV wider.", "The band gap is direct, at Γ. Both edges of the gap belong to the majority spin."]}, "run_times": {"relaxation_and_ground_state": ["r²SCAN+rVV10 single point, 5 runs (spin-polarised): from 26 s (8 atoms, 40 k-points, light settings) to 1.8 min (8 atoms, 36 k-points) on 4 vCPUs, summing to 4.8 min.", "r²SCAN+rVV10 single point, 4 runs (16 atoms, spin-polarised, light settings): from 12 s to 20 s (both of those: 20 k-points) on 16 vCPUs (Intel Xeon), summing to 65 s.", "r²SCAN+rVV10 relaxation, 5 runs (spin-polarised): from 30 s (8 atoms, 36 k-points, 2 steps) to 1.9 min (8 atoms, 36 k-points, 11 steps) on 16 vCPUs (Intel Xeon), summing to 6.1 min.", "r²SCAN+rVV10 single point with band energies, 2 runs (8 atoms, 160 k-points, spin-polarised): 29 s (bands at 5 k-points) and 61 s (bands at 68 k-points) on 16 vCPUs.", "r²SCAN+rVV10 single point with band energies (8 atoms, 3×3×3 k-mesh, bands at 11 k-points, spin-polarised): 1.9 min on 4 vCPUs (Intel Xeon).", "r²SCAN+rVV10+SOC single point with band energies, 2 runs (8 atoms, 3×3×3 k-mesh): 93 s (bands at 11 k-points) and 3.5 min (with a search for the band edges over many further k-points) on 16 vCPUs (Intel Xeon).", "Together these used 4.1 vCPU-hours."]}}